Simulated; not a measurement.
{"formula": "SrPd2GaAl", "space_group": "P4/nmm", "property": "relaxed structure and formation energy", "method": {"name": "r²SCAN", "program": "dft", "known_error": "On alloys and other crystals with few anions or none in our tests, it missed measured formation enthalpies by 0.05 eV per atom and volumes by 1.5% on average. Its competing phases and elements may have used any of our builds. Put on one zero, their energies agreed within 0.13 meV per atom in nine of ten, but about one magnetic run in fifty ended in another state."}, "notes": ["A learned potential took the relaxation's first steps, and DFT finished it. No distortion of lower symmetry was looked for, except any that an order of spins or orbitals brings, so the crystal may be unstable against one.", "The hull is built from a list of measured and predicted phases of these elements, in the same method. Most of those were relaxed by a learned potential and then loosely by DFT, which in a few left the potential's cell as it was.", "In our tests the cohesive energies of 22 transition metals missed by 0.4 eV per atom on average, and a compound carries its elements' errors in proportion.", "The states at the Fermi level are averaged over about 0.1 eV.", "A label such as Pd1 counts that element's sites, in the structure's order.", "Our list of phases has no other structure of this formula, so none was compared."], "structure": {"origin_choice": 2, "cell": {"a": 4.505, "c": 9.855}, "sites": [["Sr", "2c", 0.25, 0.25, 0.2483], ["Pd", "2a", 0.75, 0.25, 0], ["Pd", "2c", 0.25, 0.25, 0.6267], ["Ga", "2b", 0.75, 0.25, 0.5], ["Al", "2c", 0.25, 0.25, 0.8835]], "relaxed_in": "r²SCAN", "before_relaxation": {"source": "a calculated one from the Open Quantum Materials Database", "space_group": "P4/nmm", "origin_choice": 2, "cell": {"a": 4.517, "c": 10.064}, "sites": [["Sr", "2c", 0.25, 0.25, 0.2477], ["Pd", "2a", 0.75, 0.25, 0], ["Pd", "2c", 0.25, 0.25, 0.631], ["Ga", "2b", 0.75, 0.25, 0.5], ["Al", "2c", 0.25, 0.25, 0.8829]]}}, "values": {"formation_energy_eV_per_atom": -0.759, "energy_above_hull_meV_per_atom": 43, "cohesive_energy_eV_per_atom": 4.04, "band_gap_eV": 0.0, "states_at_fermi_level_per_eV_per_atom": 0.46, "unenhanced_sommerfeld_coefficient_mJ_per_K2_per_mol_of_atoms": 1.07, "density_g_per_cm3": 6.59, "volume_Å3_per_atom": 20.0, "magnetic_order": "none", "dimensions_of_bonding": 3, "is_polar": false, "nearest_neighbours_Å": {"Pd–Al": 2.53, "Pd–Ga": 2.58, "Sr–Pd": 3.33}, "neighbours": {"Sr": "8 Pd (4 at 3.33 and 4 at 3.42 Å), 4 Ga at 3.35 Å and 5 Al (4 at 3.44 and 1 at 3.60 Å)", "Pd1": "4 Al at 2.53 Å, 4 Pd at 3.19 Å and 4 Sr at 3.33 Å", "Pd2": "1 Al at 2.53 Å, 4 Ga at 2.58 Å and 4 Sr at 3.42 Å", "Ga": "4 Pd at 2.58 Å, 4 Ga at 3.19 Å and 4 Sr at 3.35 Å", "Al": "5 Pd at 2.53 Å and 5 Sr (4 at 3.44 and 1 at 3.60 Å)"}, "shortest_distances_of_other_pairs_Å": {"Al–Al": 3.93}, "lowest_mixture_of_other_formulas": [{"formula": "SrPdGa", "space_group": "P2_1/c", "share_of_atoms": 0.6, "formation_energy_eV_per_atom": -0.72, "structure_is_by_analogy": true}, {"formula": "PdAl", "space_group": "P2_13", "share_of_atoms": 0.4, "formation_energy_eV_per_atom": -0.926, "structure_is_from": "the Materials Project"}], "energy_above_that_mixture_meV_per_atom": 43}, "notes_on_the_results": {"notes": ["The formation energy is relative to fcc Sr (ferromagnetic in r²SCAN, unlike the real metal; the moments lower that metal by about 8 meV per Sr atom), fcc Pd (ferromagnetic in r²SCAN, unlike the real metal; the moments lower that metal by about 10 meV per Pd atom), α-Ga and fcc Al.", "No lower state came from starting with parallel or opposed spins."]}, "run_times": {"relaxation_and_ground_state": ["The learned potential PET-MAD, first guess at the structure, which DFT may not use (10 atoms): 17 s on 4 vCPUs (AMD EPYC).", "r²SCAN single point, 9 runs (10 atoms): from 6 s (196 k-points, light settings) to 28 s (192 k-points, spin-polarised, light settings) on 4 vCPUs (AMD EPYC), summing to 2.0 min.", "r²SCAN single point, 3 runs (20 atoms, spin-polarised, light settings): from 10 s (98 k-points) to 20 s (96 k-points) on 16 vCPUs (AMD EPYC), summing to 47 s.", "r²SCAN relaxation (10 atoms, 196 k-points, 6 steps): 10 s on 16 vCPUs (AMD EPYC).", "r²SCAN single point with band energies (10 atoms, 216 k-points, bands at 115 k-points): 9 s on 16 vCPUs (AMD EPYC).", "Together these used 27 vCPU-minutes."]}}